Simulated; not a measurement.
{"formula": "CsSc(SeO3)2", "space_group": "Pnma", "property": "band gap under pressure", "method": {"name": "r²SCAN, from cells of slightly less and more volume with the shape and atoms relaxed, at 0 K", "program": "dft", "known_error": "In our tests of r²SCAN on nine mostly stiff crystals without moments, the gap's dE/d ln V was on average 1.0 eV from the measured one and its dE/dP 7 meV per GPa, though a soft crystal's error per GPa can be many times that."}, "notes": ["The remaining notes are on the crystal's structure and ground state.", "The gap in r²SCAN is typically 20 to 30% too narrow, by our tests."], "caution": "Some of these results are doubtful; see the notes after them.", "structure": {"cell": {"a": 17.629, "b": 5.629, "c": 7.015}, "sites": [["Cs", "4c", 0.1064, 0.25, 0.1299], ["Sc", "4c", 0.3705, 0.25, 0.1465], ["Se", "4c", 0.0314, 0.25, 0.6091], ["Se", "4c", 0.2505, 0.25, 0.5844], ["O", "4c", 0.315, 0.25, 0.405], ["O", "4c", 0.4348, 0.25, 0.8848], ["O", "8d", 0.0524, 0.0139, 0.7518], ["O", "8d", 0.1953, 0.0164, 0.5209]], "relaxed_in": "r²SCAN", "starting_structure": "a measured one from the Crystallography Open Database"}, "values": {"gap_slope_with_pressure_meV_per_GPa": -9.2, "gap_slope_with_log_volume_eV": 0.23, "least_direct_gap_slope_with_log_volume_eV": 0.03, "hydrostatic_bulk_modulus_GPa": 25.2}, "ground_state": {"method": "r²SCAN", "program": "dft", "energy_above_hull_meV_per_atom": 0, "band_gap_eV": 4.76, "magnetic_order": "none"}, "notes_on_the_results": {"notes": ["With 2% less and more volume (steps of 0.02 in ln V), and the shape and atoms relaxed, the pressure changes by +0.54 and −0.46 GPa, which is a bulk modulus of 25.2 GPa. Each 1% of volume changes a by 0.40%, b by 0.06% and c by 0.55%.", "The r²SCAN gap changes by −5 meV when squeezed and by +4 meV when stretched, so dE/d ln V is 0.23 eV and dE/dP is −9.2 meV per GPa.", "The least direct gap changes by −2 meV when squeezed and by −1 meV when stretched, so its dE/d ln V is 0.03 eV and its dE/dP is −1.2 meV per GPa. The two sides differ, so that slope is rough.", "Its elastic constants didn't settle whether the structure is mechanically stable, and these results are for it with its symmetry kept.", "A slope of under 1 eV in the volume is within the method's error, so even its sign is unsure."]}, "run_times": {"this_property": ["r²SCAN relaxation in a fixed cell, 6 runs (40 atoms, 72 k-points): from 33 s (4 steps) to 2.6 min (6 steps) on 16 vCPUs, summing to 6.4 min.", "r²SCAN single point with band energies, 3 runs (40 atoms): from 15 s (12 k-points, bands at 27 k-points) to 26 s (16 k-points, bands at 29 k-points) on 16 vCPUs, summing to 66 s.", "Together these used 2.0 vCPU-hours."]}}